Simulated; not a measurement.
{"formula": "Nb8V2Mo", "space_group": "C2/m", "property": "orbital make-up of the electronic states", "method": {"name": "r²SCAN, with Löwdin's projections of the states", "program": "our DFT code", "known_error": "In our tests on 61 crystals, our DFT code and VASP agreed within 0.05 eV on a centre and 1 point on a share nine times in ten, but another choice of orbitals often changes a share by 10 to 60% of itself, and typically moves a centre by 0.1 eV, or by 0.3 for an early metal's d and 0.7 for a metal's p."}, "notes": ["Our DFT code projects the states on free atoms' orbitals, made orthogonal by Löwdin's method, and our own script averages over energy, so counts and shares are approximate.", "A shell's centre is the mean energy of the middle 80% of its filled states, over all its element's atoms, and its marks are the means around their 10% and 90% points. Its count includes its share of the bonds, so a formally empty shell has one too.", "Energies are from the Fermi level, and states are counted down to −17 eV. A shell may have gaps between its marks, so its centre is a mean and needn't be a level. Weight in a distant band can pull a mark far out, and the centre too.", "Densities of states are of both spins, and are converged to about 5%, except beside narrow peaks and in dips. Those at the Fermi level are averaged over about 0.1 eV, so beside a steep edge they take in its tail.", "The rest of the states lies in shells that aren't named, such as most elements' outer s, or in no orbital, as between the atoms. Most metals' empty p shells aren't projected on, so their neighbours' counts and shares take in part of that weight.", "The remaining notes are on the crystal's structure and ground state.", "A non-collinear magnetic order, of which none was calculated, may be lower.", "r²SCAN can give a metal moments that are too large, or that the real one lacks, and can choose the wrong order."], "structure": {"cell": {"a": 15.352, "b": 4.527, "c": 5.415, "beta": 89.65}, "sites": [["Nb", "4i", 0.0931, 0, 0.4443], ["Nb", "4i", 0.1824, 0, 0.903], ["Nb", "4i", 0.36, 0, 0.814], ["Nb", "4i", 0.4543, 0, 0.2664], ["V", "4i", 0.2727, 0, 0.3684], ["Mo", "2a", 0, 0, 0]], "relaxed_in": "r²SCAN", "starting_structure": "a calculated one from the Alexandria database"}, "values": {"filled_shells": {"Nb 4d": {"electrons_per_atom": 4.3, "centre_eV": -1.81, "lower_mark_eV": -3.4, "upper_mark_eV": -0.4}, "V 3d": {"electrons_per_atom": 3.8, "centre_eV": -1.37, "lower_mark_eV": -2.9, "upper_mark_eV": -0.3}, "Mo 4d": {"electrons_per_atom": 5.3, "centre_eV": -1.95, "lower_mark_eV": -3.5, "upper_mark_eV": -0.6}}, "states_at_the_fermi_level_per_eV_per_atom": 1.06, "mean_states_per_eV_per_atom_in_ranges_from_the_fermi_level": {"−1.5 to 0 eV": 1.4, "−0.3 to 0 eV": 1.21, "0 to 0.3 eV": 0.99, "0 to 1.5 eV": 0.67}, "shares_at_the_fermi_level_percent": {"Nb 4d": 60, "V 3d": 21, "Mo 4d": 5, "the rest": 14}, "states_at_the_fermi_level_per_eV_per_atom_of_its_element": {"Nb 4d": 0.87, "V 3d": 1.22, "Mo 4d": 0.54}}, "ground_state": {"method": "r²SCAN", "program": "our DFT code", "energy_above_hull_meV_per_atom": 45, "magnetic_order": "antiferromagnetic"}, "notes_on_the_results": {"notes": ["Within 1.5 eV of the Fermi level the density of states, per eV and atom and averaged over about 0.1 eV, is highest (1.71) at the lower end of that range. Within 1.5 eV of the Fermi level it is lowest (0.52) at +1.05 eV."]}, "run_times": {"this_property": ["Our DFT code, r²SCAN single point with density of states (22 atoms, 256 k-points, 1,350-point k-mesh for the density of states, spin-polarised): 3.4 min on 16 vCPUs (AMD EPYC)."]}}